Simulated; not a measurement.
{"fragment": "SiH3SiH2", "formula": "Si2H5", "face": "Ti₅Si₃(0001)", "about": "Part of a network of reactions for the thermal atomic layer deposition of Ti5Si3 on itself. The slab was cut from the crystal at rev-vdW-DF2's lattice (a = 7.444, c = 5.105 Å), and is 7.7 Å thick, with its lowest 53% of atoms held and Si and Ti outermost. In rev-vdW-DF2 it had the lowest surface energy of 13 endings of 3 low-index faces that aren't polar, each in its smallest cell, at chemical potentials midway between those of the film's equilibria with its two neighbouring solids. It's a magnet in rev-vdW-DF2, with up to 0.3 μB on an atom, and the learned potentials that proposed its structures take no spin. In rev-vdW-DF2's tests of this slab with Cl, CO and an adatom, a finer k-mesh than the energies' moved an energy of adsorption by up to 0.005 eV (0.2%), and more held layers by 0.08 eV (3.8%), where the percentages are of those energies' mean size. The moments lie in the slab's held underside, and the calculated crystal has none. They vary by a few μB a cell with the method and the k-mesh, at little cost in energy. r²SCAN+rVV10 would make the clean slab a stronger magnet, and 10 meV an atom lower than without spin, but that state isn't used.", "method": "Plane-wave PAW DFT. rev-vdW-DF2 made the structures and vibrations, from starts that learned potentials proposed, and r²SCAN+rVV10, optB88-vdW and RPBE are single points on those structures. optB88-vdW is close kin to rev-vdW-DF2, so their agreement shows little, and RPBE has no dispersion, so it binds large fragments too weakly. A star marks what is adsorbed. Each fragment is alone in its cell on a clean face, where a film that grows is crowded and rough. Energies are electronic, with no zero-point energy unless they say so. The slab is Ti54Si36, with its lowest 48 atoms held, in a cell of 1.44 nm² by 25 Å, with a dipole correction. Its k-mesh is 2×2 shifted for structures and 3×3 shifted for energies, which are extrapolated from a Gaussian smearing of 0.2 eV. Each energy had a search for lower electronic states. rev-vdW-DF2's also tested for a magnet, and the other methods have spin only where it found one. Free molecules and solids were relaxed in rev-vdW-DF2 too, in cells and meshes of their own, and each method has one cutoff for them and the slab. Atoms count as bonded within 1.22 times the sum of their covalent radii plus 0.1 Å, and hollows of different stacking aren't told apart. Wavenumbers are with the slab held still, so by the reduced mass the stretch of a bond to one of its atoms is too low, by up to about half where that atom is much the lighter.", "search": "The learned potential PET-MAD relaxed 40 starts, which were made by docking it at random sites. It then tried 16 changes to the lowest. Another learned potential relaxed 96 more starts. DFT relaxed 3 of the proposed structures.", "known_errors": ["Against 9 binding energies of H, O and small molecules on Ru, Rh and Ir, derived from measurements, the mean absolute error was 0.33 eV (29% of the mean size) in rev-vdW-DF2, 0.49 (43%) in r²SCAN+rVV10, 0.33 (29%) in optB88-vdW and 0.29 (25%) in RPBE. In rev-vdW-DF2, all of them were too strong. RPBE's error is mostly that of NH₃ and two alkanes, which it binds too weakly or not at all. In rev-vdW-DF2, 7 differences between them of over 0.2 eV (0.61 on average) were 25% off, and 100% had the right sign. So rev-vdW-DF2 missed our pass mark (0.2 eV and 25%, with differences under 50% off and 85% right in sign). Trends between faces are barely tested. No measured case had a halogen, a precursor or a large ligand, or was on Mo or a compound.", "A random 75 early fragments were searched again, about three times as hard and from another seed. In rev-vdW-DF2 that found a state over 0.1 eV lower (3% of a mean formation energy) in 6 of them, by at most 0.8 eV. The larger ones among them had had about 50 to 65 starts on PET-MAD, where later ones have 112."], "first_starts_that_became_something_else_on_PET-MAD": {"SiH2SiH2* + H*": 10, "SiH3SiH* + H*": 6, "SiH2SiH* + 2 H*": 1, "SiH3* + SiH2*": 1}, "formation_energy_eV": {"reaction": "2 SiH4(g) → SiH3SiH2* + 1.5 H2(g)", "rev-vdW-DF2": -2.5, "r²SCAN+rVV10": -2.59, "optB88-vdW": -2.35, "RPBE": -1.52, "range": "1.07 eV, 48% of their mean size (0.24 eV without RPBE)", "signs": "agree"}, "in_rev-vdW-DF2": {"bonded": "Si to 3 Ti; H to 1 Ti (×3); Si to 1 Ti", "bonds_to_the_slab_Å": {"Si1–Ti(s)": [2.53, 2.53, 2.64], "H2–Ti(s)": [2.08], "H3–Ti(s)": [2.08], "Si4–Ti(s)": [2.9], "H5–Ti(s)": [2.02]}, "own_bonds_Å": {"Si1–H2": 1.57, "Si1–H3": 1.57, "Si1–Si4": 2.3, "Si4–H5": 1.56, "Si4–H6": 1.49, "Si4–H7": 1.49}, "bader_charge_e": -0.76, "bader_charges_e": {"Si1": 0.66, "H2": -0.65, "H3": -0.65, "Si4": 1.8, "H5": -0.66, "H6": -0.63, "H7": -0.63}, "work_function_eV": {"clean": 4.54, "with_it": 4.4}, "d_band_centre_of_the_bonded_atoms_when_clean_eV": 0.95, "moment_of_the_cell_μB": {"clean": 2.07, "with_it": 2.33}, "largest_move_of_a_slab_atom_Å": 0.15, "wavenumbers_cm-1": "76 125 192 238 242 294 463 469 555 573 642 762 814 824 886 1093 1714 1730 1752 2152 2169", "poses_and_their_eV_above_it_on_the_structures_mesh": [["Si to 3 Ti; H to 1 Ti (×3); Si to 1 Ti", 0.0], ["Si to 1 Si and 1 Ti; Si to 3 Ti; H to 1 Ti (×2)", 0.12]], "structure_Å": "Si1 0.00 0.00 1.61; H2 0.06 -1.54 1.89; H3 1.37 0.72 1.89; Si4 -1.68 0.98 2.84; H5 -2.61 1.51 1.70; H6 -2.56 0.07 3.63; H7 -1.32 2.20 3.61; Ti(s) -0.09 -1.79 -0.18; Ti(s) -1.77 1.02 -0.06; Ti(s) 1.51 0.98 -0.18"}, "doubts": ["Some of these results are doubtful; see the notes after them."], "notes_on_the_results": {"doubts": ["It has no spin in r²SCAN+rVV10, which would make the slab a stronger magnet. Its energy includes rev-vdW-DF2's change with spin less the clean slab's, of -0.01 eV.", "It had the program's warning on its electronic state: unconfirmed state."]}, "run_times": ["a search for a fragment's poses with the learned potential PET-MAD (97 atoms): 258 s on 16 vCPUs (Intel Xeon).", "relaxations with a learned potential, and not DFT (97 atoms): 13 s on one shared H100.", "rev-vdW-DF2 relaxation of a slab, 4 runs (90 to 97 atoms): 360 to 762 s each on 16 vCPUs (AMD EPYC).", "rev-vdW-DF2 single point on a slab, with a search for lower electronic states, 5 runs (90 to 97 atoms): 38 to 9,352 s each on 16 vCPUs (AMD EPYC, Intel Xeon).", "r²SCAN+rVV10 single point on a slab, with a search for lower electronic states, 2 runs (90 to 97 atoms): 221 to 334 s each on 16 vCPUs (AMD EPYC, Intel Xeon).", "optB88-vdW single point on a slab, with a search for lower electronic states, 2 runs (90 to 97 atoms): 889 to 1,526 s each on 16 vCPUs (AMD EPYC).", "RPBE single point on a slab, with a search for lower electronic states, 2 runs (90 to 97 atoms): 787 to 1,175 s each on 16 vCPUs (AMD EPYC).", "rev-vdW-DF2 force constants of an adsorbate by finite differences in the DFT code, 2 runs (97 atoms): 1,193 to 4,571 s each on 16 vCPUs (AMD EPYC, Intel Xeon)."]}